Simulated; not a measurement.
{"formula": "Rb3Mo2Br9", "space_group": "P6_3/mmc", "property": "magnetocrystalline anisotropy and orbital moments", "method": {"name": "r²SCAN with spin–orbit coupling, in the projected form, by second variation, without the spins' canting", "program": "dft", "known_error": "On insulators with first-row d³ or high-spin d⁵ ions in our tests, it missed the measured anisotropy by up to 0.35 meV per magnetic atom. On eight of those in the DFT code, second variation missed by up to 0.13 meV, which was half of that crystal's measured value, and gave the wrong sign for one with a tiny anisotropy. r²SCAN has no unique form for spins that can tilt. On 60 random magnets with small cells, in the DFT code but with older PAW data and coarser k-meshes, the spin–orbit part in its multicollinear form, which we trust less, differed from the projected form's by a median of 21%, and had the other sign for 6."}, "notes": ["Spin–orbit coupling is added to the collinear state by second variation. In r²SCAN the spin moments within atomic spheres are Mo ±2.08 μB. This calculation leaves out the U, so its moments and gap differ from the ground state's. Without spin–orbit coupling, and on a rough k-mesh, the gap is about 2.4 eV.", "With 4d and 5d ions we have set three insulators against measurements, whose sizes are uncertain by a factor of two or three. For SrRu₂O₆ and NaOsO₃ r²SCAN gave the measured easy axis, but a smaller size, by up to about five times, or fifteen with canting left out. For (NH₄)₂ReF₆, with rubidium standing in for its ammonium, it gave about twice the size that a powder's susceptibility suggests, and the other sign.", "The anisotropy is for 0 K, and includes the dipolar energy. We haven't tested the orbital moments against measurements.", "An element's sites are numbered as they come in the structure.", "The remaining notes are on the crystal's structure and ground state.", "r²SCAN+U+rVV10 can choose the wrong magnetic order, or give one to a crystal that really has none."], "caution": "The crystal's structure or ground state is in some doubt; see the notes after the results.", "values": {"anisotropy_constant_MJ_per_m3": -0.034, "anisotropy_energy_meV_per_magnetic_atom": -0.048, "easy_plane_at_right_angles_to": "c", "direction_is_clear_of_the_known_error": false, "orbital_moments_μB": {"spins along c": {"Mo": -0.011, "Br2": 0.002}, "spins along a": {"Mo": -0.012, "Br2": 0.003}}}, "structure": {"cell": {"a": 7.42, "c": 18.756}, "sites": [["Rb", "2b", 0, 0, 0.25], ["Rb", "4f", "1/3", "2/3", 0.0668], ["Mo", "4f", "1/3", "2/3", 0.6622], ["Br", "6h", 0.5013, 1.0026, 0.25], ["Br", "12k", 0.1677, 0.3354, 0.5868]], "relaxed_in": "r²SCAN+U+rVV10 (U = 2.7 eV on Mo)", "starting_structure": "a measured one from the Crystallography Open Database"}, "ground_state": {"method": "r²SCAN+U+rVV10", "program": "dft", "energy_above_hull_meV_per_atom": 0, "magnetic_order": "antiferromagnetic"}, "notes_on_the_results": {"notes": ["In the calculated order, spins are opposed in all of the Mo–Mo pairs at 3.29 Å. The real crystal's pattern can be another.", "The spins come out lying in the plane at right angles to c. Along c they cost 0.048 meV per magnetic atom more, so K = −0.0344 MJ/m³, to within about 0.0001 from the k-points and their smearing. K is less than semilocal functionals usually miss by in an insulator, so which direction is easier isn't settled. The order has less symmetry than the crystal, and this is for the domain whose spins are reversed by the shortest step along [110] and kept by that along a.", "In meV per magnetic atom, the energy along a less that along c is made of −0.0317 from spin–orbit coupling in second variation and −0.0164 from the dipolar fields between the atoms (without a sample's shape). Half the change in each element's spin–orbit energy is Rb +0.0020, Mo +0.0070, Br −0.0445. That splits what two elements cause together equally between them, and would add up to the first part if second order were exact.", "Orbital moments are means over a site's atoms, projected on orthogonalised (Löwdin) atomic orbitals, in second variation, and positive where parallel to the atom's spin.", "The dipolar part is summed over the spin density of the run without spin–orbit coupling. It leaves out each atom's field on itself, taking an atom to be all the points that lie nearest to it. With touching spheres as the atoms, it would be −0.0168 meV per magnetic atom, in place of −0.0164.", "In its projected form, r²SCAN sees the spin density only along the direction that is being tested, so a tilt of the spins away from that direction has no exchange field. Symmetry lets the spins cant when they lie along some of these directions. The projected form leaves out the energy of that canting, which can exceed the whole anisotropy, and reverse its sign. Second variation in the multicollinear form, which includes canting but can also give an ion a false anisotropy, above all one of spin ½, would make the whole energy along a less that along c −0.057 meV per magnetic atom, in place of −0.048.", "The finest k-mesh has 48 points, with a smearing of 0.05 eV. The directions are compared by their free energies at that smearing. The PAW data and the cutoff, of 495 eV, are the defaults of the DFT code.", "The remaining notes are on the crystal's structure and ground state.", "The gap in r²SCAN+U+rVV10 may be too narrow, but a U on Mo or W can also open a gap in a crystal that is really a metal.", "A U works against bonds between atoms of Mo or W, and favours moments in their place: in our tests with r²SCAN, it removed the pairs of MoO₂'s measured structure, and took the real La₂Mo₂O₇ from 9 to 67 meV per atom above the hull. Here such atoms have moments and lie near enough to bond, so those moments, the structure and any gap may be false, and the crystal may seem more stable than it is."]}, "run_times": {"this_property": ["r²SCAN single point (56 atoms, 6 k-points, spin-polarised): 13 s on 16 vCPUs (Intel Xeon).", "NumPy and SciPy, dipolar sum over the spin density: 29 s on 16 vCPUs (Intel Xeon).", "r²SCAN single point with force-theorem magnetic anisotropy, continued from the converged state, 3 runs (56 atoms, 6 k-points, spin-polarised): from 62 s to 17 min (48-point k-mesh for the non-self-consistent bands) on 16 vCPUs (Intel Xeon), summing to 20 min.", "Together these used 5.6 vCPU-hours."]}}